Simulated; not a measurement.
{"formula": "CrP5O15", "space_group": "Pc", "property": "effective masses", "method": {"name": "r²SCAN+U+rVV10 without spin–orbit coupling or phonons, as the bare bands' conductivity masses, averaged over each edge's carriers at 300 K", "program": "The DFT code and BoltzTraP2 26.3.1"}, "notes": ["A carrier's mass is the harmonic mean over directions.", "The distance to the next band is the least at one k-point, among the states within 0.1 eV of the edge.", "The moments are held in their order, which a real crystal may have lost at 300 K. Another order, even of nearly the same energy, can halve or double a heavy mass.", "Values are capped at 50 mₑ. A heavier mass is only rough, and the interpolation's noise can make it far too light.", "These masses can depend strongly on the U, and with the same U two codes differed by a quarter in one of our tests. Real carriers in such a crystal may hop as small polarons, which are left out.", "The remaining notes are on the crystal's structure and ground state.", "In our tests on oxides, the gap in r²SCAN with a U missed measured ones by 0.5 eV on average, and was about as often too wide as too narrow.", "r²SCAN+U+rVV10 can choose the wrong magnetic order, or give one to a crystal that really has none."], "caution": "Some of these results are doubtful; see the notes after them.", "values": {"electron_mass_mₑ": 34, "electron_masses_by_direction_mₑ": {"at 7° from the normal to the bc plane": 13, "at 7° from c": "over 50", "along b": "over 50"}, "electron_mass_within_layers_mₑ": 23, "electron_density_of_states_mass_mₑ": 10, "effective_density_of_conduction_states_at_300_K_per_cm3": 8.3e+20, "distance_to_the_next_conduction_band_of_its_spin_eV": 0.0, "hole_mass_mₑ": 7.4, "hole_masses_by_direction_mₑ": {"along a": 2.5, "normal to the ab plane": "over 50", "along b": "over 50"}, "hole_mass_within_layers_mₑ": 4.9, "hole_density_of_states_mass_mₑ": 7.5, "effective_density_of_valence_states_at_300_K_per_cm3": 5.2e+20, "distance_to_the_next_valence_band_of_its_spin_eV": 0.0}, "structure": {"cell": {"a": 5.046, "b": 9.142, "c": 12.81, "beta": 109.25}, "sites": [["Cr", "2a", 0.0098, -0.0069, 0.0012], ["P", "2a", 0.0051, 0.0263, 0.7508], ["P", "2a", 0.4496, 0.1805, 0.9236], ["P", "2a", 0.2761, 0.4693, 0.8269], ["P", "2a", 0.4249, 0.4851, 0.6268], ["P", "2a", 0.5748, 0.1943, 0.5823], ["O", "2a", 0.044, 0.0532, 0.1553], ["O", "2a", 0.1432, 0.4891, 0.0434], ["O", "2a", 0.2678, 0.1345, 0.8006], ["O", "2a", 0.3648, 0.3766, 0.3626], ["O", "2a", 0.2699, 0.1678, 0.5618], ["O", "2a", 0.3271, 0.1193, 1.0053], ["O", "2a", 0.4154, 0.3538, 0.919], ["O", "2a", 0.3963, 0.4114, 0.7351], ["O", "2a", 0.6153, 0.3673, 0.5945], ["O", "2a", 0.574, 0.3695, 0.1498], ["O", "2a", 0.7028, 0.1393, 0.5004], ["O", "2a", 0.7523, 0.1547, 0.9416], ["O", "2a", 0.9631, 0.5305, 0.2925], ["O", "2a", 0.7506, 0.1402, 0.7044], ["O", "2a", 0.9657, 0.059, 0.3438]], "relaxed_in": "r²SCAN+U+rVV10 (U = 1 eV on Cr)", "starting_structure": "a calculated one from the Materials Project"}, "ground_state": {"method": "r²SCAN+U+rVV10", "program": "dft", "energy_above_hull_meV_per_atom": 121, "magnetic_order": "antiferromagnetic"}, "notes_on_the_results": {"notes": ["Electrons: 13.4 mₑ at 7° from the normal to the bc plane, 78 at 7° from c and over 22000 along b, with a harmonic mean of 34.4. Within the layers the mass runs from 13.4 mₑ at 7° from the normal to the bc plane to 78 at 7° from c, with a harmonic mean of 22.9, or 21.2 with the heavier counted as 50. Their density-of-states mass, with all bands and valleys, is 10.3 mₑ. At the edge's own wavevector, the next band of its spin lies 0.04 eV higher. Among the states within 0.1 eV of the edge, that vertical distance falls to zero.", "Holes: 2.48 mₑ along a, 360 normal to the ab plane and 5300 along b, with a harmonic mean of 7.39. Within the layers the mass runs from 2.48 mₑ along a to 360 normal to the ab plane, with a harmonic mean of 4.93, or 4.73 with the heavier counted as 50. Their density-of-states mass, with all bands and valleys, is 7.52 mₑ. At the edge's own wavevector, the next band of its spin lies 0.01 eV lower. Among the states within 0.1 eV of the edge, that vertical distance falls to zero.", "The gap of these bands, 0.17 eV, is well under HSE06's, 1.62, but HSE06 can overstate the gaps of such compounds, so either may be the nearer.", "The real crystal may be a metal, without these band edges.", "The magnetic cell is twice as large as the crystal's primitive cell. That folds the bands, so the next band can be the same one, brought from another wavevector.", "The interpolation failed our checks on a uniform k-mesh of 48 points, so these masses are from one of 144, with any finer points near the band edges.", "The remaining notes are on the crystal's structure and ground state.", "The crystal's relaxation moved far from the starting structure."], "on_the_method": {"known_error": "We have no test on magnets or on bands as narrow as its electrons' and holes', whose masses depend strongly on the functional and the U, and whose real carriers often hop as small polarons."}}, "run_times": {"this_property": ["r²SCAN+U+rVV10 single point with band energies, 15 runs (84 atoms, 48 k-points, spin-polarised): from 5.9 min (bands at 30 k-points) to 25 min (bands at 150 k-points) on 16 vCPUs (Intel Xeon), summing to 3.9 h.", "BoltzTraP2, band interpolation and Boltzmann transport, 2 runs (84 atoms, 20 bands): 4 s (91 irreducible k-points) and 4 s (346 irreducible k-points) on 4 vCPUs (AMD EPYC).", "Together these used 63 vCPU-hours."]}}